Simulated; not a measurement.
{"step": "Si2H6* → 2 SiH3*", "covered_by": "Cl*, 10 in the cell, or 6.3 a nm²", "face": "PtSi(011)", "about": "Part of a network of reactions for the thermal atomic layer deposition of PtSi on itself. The slab was cut from the crystal at rev-vdW-DF2's lattice (a = 5.657, b = 3.626, c = 5.967 Å), and is 8.2 Å thick, with its lowest 50% of atoms held and Si outermost. In rev-vdW-DF2 it had the lowest surface energy of 37 endings of 9 low-index faces that aren't polar, each in its smallest cell, at chemical potentials midway between those of the film's equilibria with its two neighbouring solids. In rev-vdW-DF2's tests of this slab with Cl, CO and an adatom, a finer k-mesh than the energies' moved an energy of adsorption by up to 0.02 eV (1.4%), and more held layers by 0.11 eV (9.7%), where the percentages are of those energies' mean size.", "method": "Plane-wave PAW DFT in our DFT code. rev-vdW-DF2 made the structures and vibrations, from starts that learned potentials proposed, and r²SCAN+rVV10, optB88-vdW and RPBE are single points on those structures. optB88-vdW is close kin to rev-vdW-DF2, so their agreement shows little. RPBE has no dispersion, so it binds large fragments too weakly, to the slab and to each other. A star marks what is adsorbed. Energies are electronic, with no zero-point energy unless they say so. PET-MAD ran with D3 dispersion. The slab is Pt48Si48, with its lowest 48 atoms held, in a cell of 1.58 nm² by 27.5 Å, with a dipole correction. Its k-mesh is 2×2 shifted for structures and 2×2 shifted for energies, which are extrapolated from a Gaussian smearing of 0.2 eV. Each energy had a search for lower electronic states. rev-vdW-DF2's also tested for a magnet, and the other methods have spin only where it found one. In a bond or a structure the slab's atoms are marked (s) and the layer's (l), and z is from the slab's highest atom under the layer alone. Atoms count as bonded within 1.22 times the sum of their covalent radii plus 0.1 Å, and hollows of different stacking aren't told apart. Wavenumbers are with the slab held still, so by the reduced mass the stretch of a bond to one of its atoms is too low, by up to about half where that atom is much the lighter. The layer is held still too, so the stretch of a heavy atom's bond to one of its light atoms can be several times too low. The layer's copies are spectators, and whatever the equation names is added to them. Every structure has that same count, which stay whole on the slab but are arranged anew, and its energy is taken against the layer alone, as its own search arranged it, which needn't be the lowest way. What is added can squeeze the spectators into the rest of a small cell, which can cost more than on a wide face at this coverage. Only a metal atom that is added, bare or in a complex, may bond to spectators, and not if one of its ligands is their like. Any other bond to one counts as another species, and so as another step. Whether such a layer would form, or last at a process's temperature, isn't tested here. Each reactant and product is at its lowest found, in a cell of its own with the whole layer. But Si2H6* was sought by landing the free molecule, so a lower form may lie behind a barrier. A path may pass through such a form, and the values still count from the given one.", "the_layer_alone_in_rev-vdW-DF2": {"copies_by_their_bonds": {"Cl to 1 Si": 8, "Cl to 1 Pt and 1 Si": 2}}, "search": "The learned potential PET-MAD began 36 scans and 80 guesses with the bonds half made, tried tops in 112 further arrangements of the spectators, and refined the lowest.", "known_errors": ["Against 15 barriers of small molecules on Ru, Rh, Ir and NiAl, derived from measurements (three are those of functionals that match molecular beams, one of them RPBE), the mean absolute error was 0.41 eV (46% of the mean size) in rev-vdW-DF2, 0.50 (55%) in r²SCAN+rVV10, 0.35 (39%) in optB88-vdW and 0.16 (18%) in RPBE. On average rev-vdW-DF2 put the 7 from the gas 0.56 eV (77%) too low, the 5 splittings on the surface 0.29 eV (31%) too low and the 3 recombinations 0.28 eV (22%) too high. In rev-vdW-DF2, 29 differences between them of over 0.2 eV (0.87 on average) were 58% off, and 86% had the right sign. So rev-vdW-DF2 missed our pass mark (0.2 eV and 25%, with differences under 50% off and 85% right in sign). RPBE met it. Trends between faces are barely tested. No measured case had a halogen, a precursor or a large ligand, or was on Mo or a silicide.", "That check is of clean faces. Among spectators only two values were checked, water's binding among O on Ru and CO's barrier to burning among O on Rh (with 0.44 of a layer, against the measured 0.5), and the mean absolute error was 0.18 eV (20% of the mean size) in rev-vdW-DF2, 0.33 (37%) in r²SCAN+rVV10, 0.18 (21%) in optB88-vdW and 0.27 (30%) in RPBE. These are too few for a pass.", "A lower arrangement may exist. A fragment that is no step's reactant has seldom had such a start.", "Of 161 random states and tops on covered faces, a search twice as long from another seed found one lower by over 0.1 eV for 29 (18%), by 1.12 eV at most, and only a higher one for 25. It found one for 1 of the 2 that had none.", "In 14 random cases with no spin in the narrower cells, VASP's r²SCAN+rVV10 gave the saddles' heights over their two ends within 0.008 eV of this program's on average (1.0% of their mean size), and 0.04 eV at worst."], "outcome": "Its barrier is unknown, which doesn't show that the step is slow. At the top that was found, a spectator had reacted or been pushed off, or an atom of the slab had left its site. That may mean that the layer leaves it no room or reacts with it, or only that the search failed.", "reaction_energy_eV": {"covered": {"rev-vdW-DF2": -0.41, "r²SCAN+rVV10": -0.48, "optB88-vdW": -0.39, "RPBE": 0.55, "range": "1.03 eV, 225% of their mean size (0.09 eV without RPBE)", "signs": "differ, but only by RPBE's"}, "clean": {"rev-vdW-DF2": -1.56, "r²SCAN+rVV10": -1.85, "optB88-vdW": -1.5, "RPBE": -1.53}}, "notes_on_the_results": {"doubts": ["SiH3*, with the layer, moves an atom of the slab by about 0.88 Å, so it doesn't simply lie on the face as that was cut."]}, "run_times": ["a search for a fragment's layers with the learned potential PET-MAD (120 atoms): 2,849 s on 16 vCPUs (AMD EPYC).", "anneals by molecular dynamics, and relaxations with a learned potential, and not DFT (106 atoms): 111 s on one shared H100.", "relaxations with a learned potential, and not DFT (106 atoms): 1 s on one shared H100.", "rev-vdW-DF2 relaxation of a slab in our DFT code, 4 runs (106 atoms): 118 to 160 s each on 16 vCPUs (AMD EPYC).", "rev-vdW-DF2 single point on a slab in our DFT code, with a search for lower electronic states, 4 runs (106 to 114 atoms): 56 to 1,020 s each on 16 vCPUs (AMD EPYC, Intel Xeon).", "a search for a fragment's poses with the learned potential PET-MAD (104 atoms): 205 s on 16 vCPUs (AMD EPYC).", "a search for a step's saddles with the learned potential PET-MAD, 2 runs (104 to 114 atoms): 1,888 to 3,523 s each on 16 vCPUs (AMD EPYC).", "a search for a fragment's poses among spectators with the learned potential PET-MAD (114 atoms): 685 s on 16 vCPUs (Intel Xeon).", "rev-vdW-DF2 search for a saddle and its ends in our DFT code, with the learned potential PET-MAD choosing the steps (114 atoms): 5,542 s on 16 vCPUs (AMD EPYC).", "r²SCAN+rVV10 single point on a slab in our DFT code, with a search for lower electronic states, 2 runs (106 to 114 atoms): 271 to 404 s each on 16 vCPUs (AMD EPYC, Intel Xeon).", "optB88-vdW single point on a slab in our DFT code, with a search for lower electronic states, 2 runs (106 to 114 atoms): 74 to 156 s each on 16 vCPUs (AMD EPYC, Intel Xeon).", "RPBE single point on a slab in our DFT code, with a search for lower electronic states, 2 runs (106 to 114 atoms): 40 to 61 s each on 16 vCPUs (AMD EPYC, Intel Xeon).", "rev-vdW-DF2 relaxation of a held top in our DFT code, with the learned potential PET-MAD choosing the steps (114 atoms): 405 s on 16 vCPUs (Intel Xeon).", "rev-vdW-DF2 force constants of an adsorbate by finite differences in our DFT code, 2 runs (114 atoms): 2,097 to 2,129 s each on 16 vCPUs (Intel Xeon)."]}